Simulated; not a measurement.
{"material": "NiB on F-terminated diamond(110)", "family": "contacts to diamond", "design": {"semiconductor": "diamond", "face": "(110)", "contact": "NiB", "termination": "F"}, "name": "NiB on F-terminated diamond(110)", "semiconductor": "diamond", "semiconductor_face": "(110)", "contact": "NiB", "contact_structure": "relaxed from COD 9008947", "contact_space_group": "Cmcm", "spin": "none, so any magnetic order is left out", "terminating_element": "F", "segregated_element": null, "method": "Periodic cells of alternating semiconductor and contact, each with two interfaces and its own orientation of the contact, which takes the strain. The learned potential PET-MAD chose each cell's endings and arrangement. Our DFT code then relaxed all but the semiconductor's middle in r²SCAN (PAW, 480 eV). A barrier joins r²SCAN's Fermi level to the bulk's HSE06 band edges through the electrostatic potential in that middle, with spin–orbit coupling in the valence edge. It and the interface energy are means of the cell's two interfaces. The interface energy is against the bulk semiconductor and the strained contact, whose strain energy is the learned potential's, at the chemical potentials given, which are in the middle of any range that is left free, and against the pure element for any added atoms. That with no reservoir has each cell at the potentials that favour it least, of those that the two crystals allow. A relaxation has settled once its forces are under 0.12 eV/Å and the next step promises under 0.03 eV, or once they are under 0.35 eV/Å and two steps have gained under 0.03 eV.", "check_against_measurements": {"summary": "This method failed its comparison with measurements on such contacts. Against published hole barriers of 38 contacts on bare or terminated diamond, it was 0.62 eV off (root mean square), and 0.31 eV too high on average. The difference between two contacts or terminations was 0.66 eV off, which ties with the 0.67 eV of predicting none. Compounds and interface energies are unchecked. That comparison came before terminated faces were made to keep their order, and a rerun of most of those cases was no better. The calculated gap is 5.30 eV, against a measured 5.47 (as quoted by Baumann and Nemanich, Journal of Applied Physics 83, 2072, 1998). So these values are this method's, and aren't known to be a real contact's.", "properties": {}}, "notes": ["the interface energy includes the added atoms' binding, against their own gas or crystal, so it can be negative", "every interface is clean and at 0 K; the search lets the outer 3 to 4 Å of each crystal mix, which for a reactive metal can take up most or all of the contact, as that may be only 11 Å thick", "the search is short and can miss the lowest arrangement, and the barriers have no image lowering or band bending", "the k-mesh is shifted to leave out the zone's centre, so states at a band's very edge aren't sampled; a negative barrier means that the Fermi level lies in the band, and its size is rough", "VASP supplied the band edges' small steps from the k-mesh to the true extrema, and the spin–orbit shift", "each face has one terminating atom for each of its outer atoms, and the search favoured arrangements that keep that layer on it under the contact"], "caution": "Some of these results are doubtful; see the notes after them.", "electron_barrier_eV": 1.07, "hole_barrier_eV": 4.23, "hse06_band_gap_eV": 5.3, "interface_energy_J_per_m2": -2.7, "interface_energy_with_no_reservoir_J_per_m2": -2.53, "values_are": "means over the cells", "cells_without_a_result": 0, "barrier_standard_error_eV": 0.22, "barrier_standard_error_is": "from these cells' scatter", "chemical_potentials_against_the_elements_eV": {"C": 0.0, "Ni": -0.25, "B": -0.25}, "cells": [{"contact_face": "(110)", "contact_strains_percent": [4.5, -1.9], "area_angstrom2": 35.9, "formula": "C112B24F16Ni30", "electron_barrier_eV": 0.76, "hole_barrier_eV": 4.53, "interface_energy_J_per_m2": -2.84, "k_mesh": [6, 4, 1], "largest_force_eV_per_angstrom": 0.288, "relaxation_settled": true, "thickest_mixed_layer_angstrom": 0.0, "contact_atoms": 54, "contact_atoms_over_3.6_angstrom_from_the_semiconductors": 54, "structure_from_the_learned_potential": {"lattice_angstrom": [[5.035, 0.0, 0.0], [0.0, 7.121, 0.0], [1.202, 1.192, 34.215]], "species": ["Ni", "Ni", "Ni", "B", "B", "B", "B", "B", "B", "Ni", "Ni", "Ni", "Ni", "Ni", "Ni", "F", "F", "F", "F", "F", "F", "F", "F", "C", "C", "C", "C", "C", "C", "C", "C", "C", "C", "C", "C", "C", "C", "C", "C", "C", "C", "C", "C", "C", "C", "C", "C", "C", "C", "C", "C", "C", "C", "C", "C", "C", "C", "C", "C", "C", "C", "C", "C", "C", "C", "C", "C", "C", "C", "C", "C", "C", "C", "C", "C", "C", "C", "C", "C", "C", "C", "C", "C", "C", "C", "C", "C", "C", "C", "C", "C", "C", "C", "C", "C", "C", "C", "C", "C", "C", "C", "C", "C", "C", "C", "C", "C", "C", "C", "C", "C", "C", "C", "C", "C", "C", "C", "C", "C", "C", "C", "C", "C", "C", "C", "C", "C", "C", "C", "C", "C", "C", "C", "C", "C", "F", "F", "F", "F", "F", "F", "F", "F", "Ni", "Ni", "Ni", "Ni", "Ni", "Ni", "B", "B", "B", "B", "B", "B", "Ni", "Ni", "Ni", "Ni", "Ni", "Ni", "B", "B", "B", "B", "B", "B", "Ni", "Ni", "Ni", "Ni", "Ni", "Ni", "B", "B", "B", "B", "B", "B", "Ni", "Ni", "Ni"], "cartesian_positions_angstrom": [[3.993, 6.819, -15.374], [2.31, 2.078, -15.37], [0.636, 4.446, -15.369], [0.666, 0.914, -14.51], [2.35, 5.656, -14.51], [4.02, 3.279, -14.495], [0.651, 6.236, -14.132], [4.002, 1.491, -14.119], [2.326, 3.864, -14.104], [2.342, 0.317, -13.622], [4.025, 5.06, -13.613], [0.666, 2.69, -13.606], [4.816, 0.275, -12.837], [1.475, 5.06, -12.82], [3.138, 2.652, -12.807], [2.496, 3.13, -10.654], [2.529, 6.694, -10.638], [5.047, 6.691, -10.654], [1.266, 4.836, -10.642], [3.77, 1.282, -10.627], [-0.013, 3.137, -10.63], [3.77, 4.831, -10.616], [1.253, 1.281, -10.616], [2.514, 2.634, -9.361], [2.523, 6.198, -9.366], [5.029, 2.64, -9.361], [3.772, 1.803, -9.361], [1.259, 5.37, -9.365], [3.779, 5.365, -9.361], [5.037, 6.197, -9.368], [1.252, 1.807, -9.358], [3.773, 0.87, -8.167], [5.029, 0.012, -8.174], [2.52, 3.578, -8.168], [-0.006, 3.571, -8.169], [2.516, 0.011, -8.167], [1.256, 4.433, -8.17], [3.779, 4.439, -8.16], [1.252, 0.875, -8.162], [2.514, 2.665, -6.907], [5.032, 6.232, -6.912], [1.256, 5.346, -6.909], [3.774, 1.78, -6.909], [3.778, 5.342, -6.907], [2.518, 6.226, -6.91], [-0.002, 2.663, -6.914], [1.256, 1.779, -6.909], [0.003, 0.002, -5.656], [2.515, 3.562, -5.653], [1.259, 0.888, -5.653], [5.028, 3.559, -5.656], [3.773, 4.45, -5.654], [3.78, 0.889, -5.652], [2.518, 7.124, -5.656], [1.25, 4.449, -5.655], [5.037, 2.67, -4.4], [3.781, 5.337, -4.4], [0.001, 6.233, -4.402], [3.778, 1.779, -4.396], [1.259, 1.778, -4.399], [2.518, 2.669, -4.394], [1.257, 5.339, -4.397], [2.518, 6.228, -4.4], [0.0, 0.0, -3.147], [3.777, 4.451, -3.147], [0.0, 3.561, -3.147], [3.777, 0.89, -3.147], [2.518, 0.0, -3.147], [1.259, 4.451, -3.147], [2.518, 3.561, -3.147], [1.259, 0.89, -3.147], [1.259, 1.78, -1.888], [0.0, 6.231, -1.888], [1.259, 5.341, -1.888], [0.0, 2.67, -1.888], [3.777, 1.78, -1.888], [2.518, 6.231, -1.888], [3.777, 5.341, -1.888], [2.518, 2.67, -1.888], [2.518, 3.561, -0.629], [1.259, 0.89, -0.629], [2.518, 0.0, -0.629], [1.259, 4.451, -0.629], [0.0, 3.561, -0.629], [3.777, 0.89, -0.629], [0.0, 0.0, -0.629], [3.777, 4.451, -0.629], [3.777, 5.341, 0.629], [2.518, 2.67, 0.629], [3.777, 1.78, 0.629], [2.518, 6.231, 0.629], [1.259, 5.341, 0.629], [0.0, 2.67, 0.629], [1.259, 1.78, 0.629], [0.0, 6.231, 0.629], [0.0, 0.0, 1.888], [3.777, 4.451, 1.888], [0.0, 3.561, 1.888], [3.777, 0.89, 1.888], [2.518, 0.0, 1.888], [1.259, 4.451, 1.888], [2.518, 3.561, 1.888], [1.259, 0.89, 1.888], [1.259, 1.78, 3.147], [0.0, 6.231, 3.147], [1.259, 5.341, 3.147], [0.0, 2.67, 3.147], [3.777, 1.78, 3.147], [2.518, 6.231, 3.147], [3.777, 5.341, 3.147], [2.518, 2.67, 3.147], [2.519, 3.561, 4.398], [3.778, 4.449, 4.396], [1.26, 4.451, 4.401], [0.002, 3.558, 4.402], [3.78, 0.888, 4.399], [1.26, 0.893, 4.4], [0.003, -0.001, 4.402], [2.52, 0.003, 4.398], [3.778, 5.352, 5.653], [5.039, 2.652, 5.66], [2.521, 2.648, 5.655], [1.261, 1.79, 5.656], [1.265, 5.352, 5.66], [5.038, 6.211, 5.659], [2.522, 6.217, 5.656], [3.784, 1.792, 5.661], [2.518, 3.592, 6.843], [-0.001, 3.588, 6.851], [3.777, 4.418, 6.839], [1.26, 4.415, 6.847], [1.263, 0.859, 6.846], [0.004, 0.034, 6.851], [3.777, 0.852, 6.847], [2.518, 0.028, 6.854], [3.774, 4.959, 8.091], [1.276, 1.39, 8.1], [-0.0, 3.085, 8.124], [1.273, 4.944, 8.109], [2.512, 3.1, 8.132], [2.518, 6.658, 8.128], [3.791, 1.381, 8.123], [0.011, 6.658, 8.144], [1.616, 3.715, 10.259], [3.286, 1.303, 10.28], [4.973, 6.096, 10.299], [4.089, 3.671, 11.066], [0.731, 1.302, 11.076], [2.411, 6.047, 11.083], [2.428, 2.5, 11.559], [0.752, 4.874, 11.577], [4.103, 0.128, 11.598], [0.733, 3.083, 11.953], [4.086, 5.447, 11.968], [2.404, 0.707, 11.971], [2.444, 4.284, 12.828], [4.118, 1.916, 12.829], [0.762, 6.663, 12.836], [3.302, 6.677, 13.541], [4.983, 4.302, 13.534], [1.622, 1.933, 13.534], [1.637, 5.498, 14.316], [3.315, 3.125, 14.315], [4.994, 0.753, 14.317], [1.685, 3.752, 14.7], [3.362, 1.38, 14.701], [5.042, 6.126, 14.703], [0.045, 2.592, 15.45], [1.723, 0.219, 15.45], [3.403, 4.964, 15.45], [4.235, 0.214, 16.224], [0.878, 4.962, 16.225], [2.556, 2.59, 16.225], [2.594, 6.174, 16.976], [4.272, 3.801, 16.976], [0.915, 1.427, 16.974], [2.641, 4.428, 17.36], [4.319, 2.055, 17.36], [0.962, 6.8, 17.36], [0.975, 3.25, 18.14], [2.656, 0.875, 18.135], [4.335, 5.62, 18.141]]}, "structure_relaxed_in_r2scan": {"lattice_angstrom": [[5.035, 0.0, 0.0], [0.0, 7.121, 0.0], [1.105, 1.131, 35.713]], "species": ["Ni", "Ni", "Ni", "B", "B", "B", "B", "B", "B", "Ni", "Ni", "Ni", "Ni", "Ni", "Ni", "F", "F", "F", "F", "F", "F", "F", "F", "C", "C", "C", "C", "C", "C", "C", "C", "C", "C", "C", "C", "C", "C", "C", "C", "C", "C", "C", "C", "C", "C", "C", "C", "C", "C", "C", "C", "C", "C", "C", "C", "C", "C", "C", "C", "C", "C", "C", "C", "C", "C", "C", "C", "C", "C", "C", "C", "C", "C", "C", "C", "C", "C", "C", "C", "C", "C", "C", "C", "C", "C", "C", "C", "C", "C", "C", "C", "C", "C", "C", "C", "C", "C", "C", "C", "C", "C", "C", "C", "C", "C", "C", "C", "C", "C", "C", "C", "C", "C", "C", "C", "C", "C", "C", "C", "C", "C", "C", "C", "C", "C", "C", "C", "C", "C", "C", "C", "C", "C", "C", "C", "F", "F", "F", "F", "F", "F", "F", "F", "Ni", "Ni", "Ni", "Ni", "Ni", "Ni", "B", "B", "B", "B", "B", "B", "Ni", "Ni", "Ni", "Ni", "Ni", "Ni", "B", "B", "B", "B", "B", "B", "Ni", "Ni", "Ni", "Ni", "Ni", "Ni", "B", "B", "B", "B", "B", "B", "Ni", "Ni", "Ni"], "cartesian_positions_angstrom": [[4.004, 6.832, -16.171], [2.325, 2.086, -16.17], [0.647, 4.458, -16.171], [0.683, 0.926, -15.313], [2.363, 5.673, -15.311], [4.04, 3.299, -15.31], [0.658, 6.246, -14.92], [4.013, 1.499, -14.918], [2.336, 3.872, -14.914], [2.343, 0.322, -14.384], [4.023, 5.067, -14.384], [0.666, 2.693, -14.381], [4.816, 0.285, -13.638], [1.46, 5.036, -13.634], [3.14, 2.66, -13.63], [2.518, 3.159, -10.616], [2.518, 6.732, -10.608], [5.03, 6.728, -10.612], [1.25, 4.889, -10.64], [3.775, 1.322, -10.637], [0.005, 3.165, -10.607], [3.766, 4.885, -10.633], [1.256, 1.321, -10.634], [2.517, 2.643, -9.374], [2.514, 6.207, -9.374], [5.035, 2.645, -9.373], [3.777, 1.811, -9.382], [1.256, 5.373, -9.382], [3.772, 5.373, -9.381], [5.032, 6.204, -9.374], [1.257, 1.811, -9.382], [3.773, 0.878, -8.184], [5.033, 0.014, -8.18], [2.517, 3.574, -8.18], [-0.002, 3.573, -8.176], [2.514, 0.013, -8.177], [1.256, 4.438, -8.184], [3.776, 4.438, -8.181], [1.257, 0.877, -8.183], [2.515, 2.671, -6.923], [5.033, 6.231, -6.924], [1.257, 5.341, -6.923], [3.775, 1.78, -6.924], [3.775, 5.342, -6.922], [2.517, 6.23, -6.922], [-0.001, 2.67, -6.921], [1.257, 1.78, -6.923], [-0.001, -0.002, -5.664], [2.517, 3.559, -5.662], [1.257, 0.889, -5.665], [5.034, 3.56, -5.663], [3.775, 4.451, -5.663], [3.777, 0.89, -5.664], [2.517, 7.121, -5.665], [1.258, 4.449, -5.664], [5.035, 2.669, -4.404], [3.776, 5.342, -4.404], [-0.0, 6.229, -4.404], [3.776, 1.78, -4.405], [1.259, 1.78, -4.406], [2.518, 2.669, -4.404], [1.259, 5.341, -4.406], [2.517, 6.231, -4.406], [0.0, 0.0, -3.147], [3.777, 4.451, -3.147], [0.0, 3.561, -3.147], [3.777, 0.89, -3.147], [2.518, 0.0, -3.147], [1.259, 4.451, -3.147], [2.518, 3.561, -3.147], [1.259, 0.89, -3.147], [1.259, 1.78, -1.888], [0.0, 6.231, -1.888], [1.259, 5.341, -1.888], [0.0, 2.67, -1.888], [3.777, 1.78, -1.888], [2.518, 6.231, -1.888], [3.777, 5.341, -1.888], [2.518, 2.67, -1.888], [2.518, 3.561, -0.629], [1.259, 0.89, -0.629], [2.518, 0.0, -0.629], [1.259, 4.451, -0.629], [0.0, 3.561, -0.629], [3.777, 0.89, -0.629], [0.0, 0.0, -0.629], [3.777, 4.451, -0.629], [3.777, 5.341, 0.629], [2.518, 2.67, 0.629], [3.777, 1.78, 0.629], [2.518, 6.231, 0.629], [1.259, 5.341, 0.629], [0.0, 2.67, 0.629], [1.259, 1.78, 0.629], [0.0, 6.231, 0.629], [0.0, 0.0, 1.888], [3.777, 4.451, 1.888], [0.0, 3.561, 1.888], [3.777, 0.89, 1.888], [2.518, 0.0, 1.888], [1.259, 4.451, 1.888], [2.518, 3.561, 1.888], [1.259, 0.89, 1.888], [1.259, 1.78, 3.147], [0.0, 6.231, 3.147], [1.259, 5.341, 3.147], [0.0, 2.67, 3.147], [3.777, 1.78, 3.147], [2.518, 6.231, 3.147], [3.777, 5.341, 3.147], [2.518, 2.67, 3.147], [2.518, 3.56, 4.406], [3.777, 4.45, 4.405], [1.258, 4.45, 4.406], [-0.0, 3.56, 4.405], [3.776, 0.887, 4.407], [1.26, 0.887, 4.405], [0.0, 0.001, 4.407], [2.518, 0.0, 4.405], [3.778, 5.353, 5.662], [5.035, 2.654, 5.66], [2.519, 2.656, 5.664], [1.259, 1.792, 5.663], [1.259, 5.352, 5.667], [5.035, 6.218, 5.665], [2.518, 6.216, 5.661], [3.776, 1.79, 5.668], [2.519, 3.587, 6.859], [-0.001, 3.583, 6.857], [3.778, 4.421, 6.859], [1.258, 4.418, 6.863], [1.26, 0.856, 6.86], [-0.001, 0.026, 6.864], [3.776, 0.859, 6.869], [2.519, 0.025, 6.86], [3.781, 4.923, 8.106], [1.262, 1.357, 8.106], [-0.014, 3.07, 8.099], [1.257, 4.924, 8.112], [2.523, 3.083, 8.109], [2.512, 6.633, 8.099], [3.779, 1.364, 8.124], [0.002, 6.637, 8.114], [1.572, 3.697, 10.937], [3.252, 1.318, 10.938], [4.932, 6.072, 10.944], [4.048, 3.663, 11.689], [0.69, 1.29, 11.69], [2.369, 6.035, 11.691], [2.378, 2.484, 12.219], [0.699, 4.858, 12.225], [4.054, 0.11, 12.227], [0.672, 3.057, 12.616], [4.028, 5.429, 12.619], [2.349, 0.683, 12.617], [2.388, 4.271, 13.476], [4.066, 1.898, 13.475], [0.709, 6.646, 13.476], [3.241, 6.65, 14.178], [4.921, 4.276, 14.177], [1.563, 1.902, 14.176], [1.577, 5.475, 14.989], [3.255, 3.101, 14.989], [4.934, 0.728, 14.989], [1.626, 3.728, 15.37], [3.304, 1.355, 15.37], [4.982, 6.102, 15.37], [-0.012, 2.571, 16.104], [1.666, 0.198, 16.104], [3.345, 4.945, 16.104], [4.153, 0.169, 16.919], [0.796, 4.916, 16.919], [2.474, 2.543, 16.919], [2.515, 6.133, 17.652], [4.193, 3.76, 17.651], [0.836, 1.386, 17.651], [2.563, 4.387, 18.032], [4.242, 2.013, 18.032], [0.885, 6.76, 18.032], [0.898, 3.212, 18.844], [2.576, 0.838, 18.843], [4.255, 5.585, 18.844]]}}, {"contact_face": "(001)", "contact_strains_percent": [3.6, -2.5], "area_angstrom2": 53.8, "formula": "C156B38F24Ni43", "electron_barrier_eV": 0.95, "hole_barrier_eV": 4.35, "interface_energy_J_per_m2": -2.49, "rough_electron_barriers_at_the_semiconductors_upper_and_lower_faces_from_the_field_in_its_middle_eV": [0.89, 1.01], "k_mesh": [4, 4, 1], "largest_force_eV_per_angstrom": 0.184, "relaxation_settled": false, "thickest_mixed_layer_angstrom": 0.0, "contact_atoms": 81, "contact_atoms_over_3.6_angstrom_from_the_semiconductors": 81, "structure_from_the_learned_potential": {"lattice_angstrom": [[0.0, 7.121, 0.0], [-7.553, -3.561, 0.0], [2.348, 3.555, 33.16]], "species": ["Ni", "Ni", "Ni", "B", "Ni", "Ni", "B", "B", "B", "B", "Ni", "Ni", "Ni", "Ni", "B", "Ni", "B", "B", "B", "B", "B", "Ni", "Ni", "Ni", "Ni", "F", "F", "F", "F", "F", "F", "F", "F", "F", "F", "F", "F", "C", "C", "C", "C", "C", "C", "C", "C", "C", "C", "C", "C", "C", "C", "C", "C", "C", "C", "C", "C", "C", "C", "C", "C", "C", "C", "C", "C", "C", "C", "C", "C", "C", "C", "C", "C", "C", "C", "C", "C", "C", "C", "C", "C", "C", "C", "C", "C", "C", "C", "C", "C", "C", "C", "C", "C", "C", "C", "C", "C", "C", "C", "C", "C", "C", "C", "C", "C", "C", "C", "C", "C", "C", "C", "C", "C", "C", "C", "C", "C", "C", "C", "C", "C", "C", "C", "C", "C", "C", "C", "C", "C", "C", "C", "C", "C", "C", "C", "C", "C", "C", "C", "C", "C", "C", "C", "C", "C", "C", "C", "C", "C", "C", "C", "C", "C", "C", "C", "C", "C", "C", "C", "C", "C", "C", "C", "C", "C", "C", "C", "C", "C", "C", "C", "C", "C", "C", "C", "C", "C", "C", "C", "C", "C", "C", "C", "C", "C", "C", "C", "C", "C", "C", "C", "C", "C", "F", "F", "F", "F", "F", "F", "F", "F", "F", "F", "F", "F", "Ni", "Ni", "Ni", "Ni", "B", "B", "B", "B", "B", "B", "Ni", "Ni", "Ni", "B", "Ni", "Ni", "B", "B", "B", "B", "Ni", "B", "Ni", "Ni", "Ni", "Ni", "B", "B", "B", "B", "B", "Ni", "Ni", "Ni", "Ni", "Ni", "B", "B", "B", "B", "B", "Ni", "Ni", "Ni", "Ni", "Ni", "B", "B", "B", "B", "B", "Ni", "Ni", "Ni", "Ni", "Ni"], "cartesian_positions_angstrom": [[-6.427, 0.392, -14.334], [-4.882, 3.955, -14.323], [-0.39, 0.397, -14.311], [-6.42, -1.633, -14.294], [-3.383, 0.406, -14.266], [-1.89, 3.96, -14.241], [-0.395, 5.474, -14.226], [-3.372, 5.483, -14.218], [-4.882, 1.906, -14.202], [-1.894, 1.91, -14.189], [-6.412, 2.382, -12.943], [-4.89, -1.079, -12.914], [-0.406, 2.497, -12.89], [-3.379, 2.476, -12.883], [-6.414, -2.748, -12.898], [-1.873, 5.954, -12.867], [-3.429, 4.519, -12.692], [-0.366, 4.532, -12.686], [-1.873, 0.952, -12.619], [-4.864, 1.018, -12.598], [-6.426, -1.598, -11.611], [-5.001, 4.018, -11.584], [-6.421, 0.325, -11.556], [-0.261, 0.451, -11.569], [-3.368, 0.366, -11.531], [-2.518, -0.425, -9.426], [-5.01, -0.434, -9.404], [-5.057, 3.124, -9.402], [-7.533, 3.126, -9.41], [-2.508, 3.122, -9.388], [-0.017, 3.131, -9.397], [-6.302, 1.399, -9.359], [-3.77, 4.962, -9.356], [-3.78, 1.436, -9.342], [-1.267, 4.991, -9.324], [-1.251, 1.416, -9.351], [-6.288, -2.113, -9.292], [-2.517, 0.035, -8.127], [-3.776, 4.424, -8.108], [-5.03, 0.037, -8.118], [-2.515, 3.594, -8.117], [-0.003, 3.601, -8.118], [-3.774, 0.87, -8.095], [-5.038, 3.599, -8.108], [-1.26, 4.435, -8.103], [-6.295, 0.86, -8.108], [-1.26, 0.868, -8.108], [-7.556, -3.528, -8.108], [-6.3, -2.696, -8.073], [-2.516, 2.664, -6.915], [-2.518, -0.903, -6.918], [-6.289, 1.791, -6.913], [0.004, 6.211, -6.917], [-5.034, 2.656, -6.919], [-1.254, 5.347, -6.91], [-3.778, -1.764, -6.913], [-5.032, -0.903, -6.919], [-1.258, 1.801, -6.91], [-0.005, 2.666, -6.913], [-3.769, 1.798, -6.909], [-6.296, -1.763, -6.893], [-2.518, 0.0, -5.654], [-2.522, 3.559, -5.653], [-7.557, 3.565, -5.654], [-5.031, 0.005, -5.665], [-3.775, 4.453, -5.658], [-1.264, 0.893, -5.656], [-6.294, 0.887, -5.656], [-1.265, 4.452, -5.652], [-3.772, 0.896, -5.655], [-0.002, 3.564, -5.651], [-5.032, 3.562, -5.658], [-6.293, -2.669, -5.65], [-7.552, -0.892, -4.403], [-1.257, 5.34, -4.4], [-5.037, 2.67, -4.402], [-2.519, -0.892, -4.404], [-6.296, 1.777, -4.402], [-2.517, 2.674, -4.399], [-7.552, 2.672, -4.398], [-5.033, -0.891, -4.406], [-3.774, -1.783, -4.398], [-1.26, 1.784, -4.399], [-3.774, 1.784, -4.402], [-6.295, -1.781, -4.396], [0.0, 0.0, -3.147], [-1.259, 4.451, -3.147], [0.0, 3.561, -3.147], [-1.259, 0.89, -3.147], [-5.036, 3.561, -3.147], [-6.294, 0.89, -3.147], [-5.036, 0.0, -3.147], [-6.294, -2.67, -3.147], [-2.518, 3.561, -3.147], [-3.777, 0.89, -3.147], [-2.518, 0.0, -3.147], [-3.777, 4.451, -3.147], [-6.294, -1.78, -1.888], [0.0, 6.231, -1.888], [-6.294, 1.78, -1.888], [0.0, 2.67, -1.888], [-3.777, -1.78, -1.888], [-5.036, 2.67, -1.888], [-3.777, 1.78, -1.888], [-5.036, -0.89, -1.888], [-1.259, 5.341, -1.888], [-2.518, 2.67, -1.888], [-1.259, 1.78, -1.888], [-2.518, -0.89, -1.888], [-5.036, 0.0, -0.629], [-6.294, -2.67, -0.629], [-5.036, 3.561, -0.629], [-6.294, 0.89, -0.629], [-2.518, 0.0, -0.629], [-3.777, 4.451, -0.629], [-2.518, 3.561, -0.629], [-3.777, 0.89, -0.629], [0.0, 0.0, -0.629], [-1.259, 4.451, -0.629], [0.0, 3.561, -0.629], [-1.259, 0.89, -0.629], [-3.777, 1.78, 0.629], [-5.036, -0.89, 0.629], [-3.777, -1.78, 0.629], [-5.036, 2.67, 0.629], [-1.259, 1.78, 0.629], [-2.518, -0.89, 0.629], [-1.259, 5.341, 0.629], [-2.518, 2.67, 0.629], [-6.294, -1.78, 0.629], [-7.553, 2.67, 0.629], [-6.294, 1.78, 0.629], [-7.553, -0.89, 0.629], [-2.518, 3.561, 1.888], [-3.777, 0.89, 1.888], [-2.518, 0.0, 1.888], [-3.777, 4.451, 1.888], [0.0, 3.561, 1.888], [-1.259, 0.89, 1.888], [0.0, 0.0, 1.888], [-1.259, 4.451, 1.888], [-5.036, 0.0, 1.888], [-6.294, -2.67, 1.888], [-5.036, 3.561, 1.888], [-6.294, 0.89, 1.888], [-1.259, 5.341, 3.147], [-2.518, 2.67, 3.147], [-1.259, 1.78, 3.147], [-2.518, -0.89, 3.147], [-6.294, 1.78, 3.147], [-7.553, -0.89, 3.147], [-6.294, -1.78, 3.147], [-7.553, 2.67, 3.147], [-3.777, 1.78, 3.147], [-5.036, -0.89, 3.147], [-3.777, -1.78, 3.147], [-5.036, 2.67, 3.147], [-7.563, 0.001, 4.405], [-6.298, 0.893, 4.4], [-1.26, 0.897, 4.402], [-2.516, -0.002, 4.403], [-5.038, 0.0, 4.4], [-2.528, 3.557, 4.407], [-5.037, 3.559, 4.409], [-3.775, 0.888, 4.398], [-1.272, 4.453, 4.402], [-6.293, -2.668, 4.411], [-0.002, 0.004, 4.404], [-3.785, 4.453, 4.398], [-0.003, 2.657, 5.665], [-5.037, 2.652, 5.67], [-7.557, 2.657, 5.667], [-2.523, 2.66, 5.669], [-1.266, 1.794, 5.65], [-3.777, 1.791, 5.658], [-2.524, -0.906, 5.67], [-6.299, 1.796, 5.654], [-1.264, 5.352, 5.666], [-3.783, -1.767, 5.658], [-5.043, -0.902, 5.663], [-6.298, -1.763, 5.664], [-7.549, 0.033, 6.864], [-1.253, 0.855, 6.82], [-6.296, 0.87, 6.834], [-2.516, 0.034, 6.861], [0.007, 0.034, 6.862], [-5.032, 3.599, 6.87], [-1.257, 4.42, 6.859], [-5.04, 0.039, 6.859], [-3.775, 0.863, 6.853], [-2.522, 3.6, 6.867], [-3.779, 4.43, 6.85], [-6.292, -2.697, 6.857], [-7.527, -0.425, 8.152], [-2.495, -0.432, 8.166], [-5.035, -0.446, 8.13], [-6.294, 1.441, 8.06], [-5.013, 3.123, 8.168], [-1.256, 1.449, 8.031], [-0.023, 6.683, 8.161], [-2.535, 3.123, 8.151], [-3.774, 1.413, 8.091], [-1.262, 4.966, 8.109], [-3.768, 4.984, 8.096], [-6.288, -2.154, 8.104], [-2.39, 0.47, 10.287], [-1.109, 3.88, 10.286], [-4.091, 3.912, 10.282], [-7.201, -3.118, 10.322], [-1.021, 1.964, 10.364], [-5.56, 0.414, 10.997], [-7.112, 1.048, 11.309], [-4.009, 1.018, 11.337], [-2.622, 4.58, 11.358], [-5.588, -2.644, 11.385], [-6.95, -1.026, 11.551], [-4.165, -1.057, 11.588], [-5.584, 2.402, 11.639], [-1.043, 0.816, 11.654], [-2.564, 2.473, 11.666], [-1.066, 5.941, 11.68], [-2.599, 5.463, 12.943], [-7.103, 1.907, 12.975], [-5.577, -1.656, 12.982], [-4.061, 1.916, 12.978], [-4.089, 3.974, 12.986], [-1.034, 1.922, 13.036], [-7.062, -3.156, 13.035], [-2.582, 0.381, 13.061], [-1.038, 3.94, 13.065], [-5.582, 0.394, 13.144], [-2.568, 4.493, 14.458], [-1.045, 0.92, 14.504], [-5.57, -2.629, 14.478], [-4.061, 0.934, 14.48], [-7.106, 0.936, 14.483], [-2.563, 2.46, 14.478], [-1.056, 6.01, 14.478], [-5.578, 2.465, 14.489], [-4.062, -1.121, 14.49], [-7.097, -1.118, 14.505], [-2.556, 5.465, 15.954], [-1.049, 1.912, 15.969], [-5.576, -1.655, 15.957], [-4.066, 1.919, 15.944], [-7.1, 1.908, 15.962], [-2.551, 0.384, 15.959], [-1.055, 3.949, 15.961], [-5.583, 0.385, 15.944], [-4.065, 3.946, 15.959], [-7.091, -3.18, 15.967], [-2.543, 4.496, 17.445], [-1.035, 0.93, 17.441], [-5.585, -2.631, 17.437], [-4.074, 0.922, 17.398], [-7.1, 0.931, 17.449], [-2.55, 2.458, 17.431], [-1.037, 6.009, 17.441], [-5.596, 2.451, 17.425], [-4.064, -1.112, 17.421], [-7.093, -1.113, 17.432]]}, "structure_relaxed_in_r2scan": {"lattice_angstrom": [[0.0, 7.121, 0.0], [-7.553, -3.561, 0.0], [2.325, 3.529, 34.413]], "species": ["Ni", "Ni", "Ni", "B", "Ni", "Ni", "B", "B", "B", "B", "Ni", "Ni", "Ni", "Ni", "B", "Ni", "B", "B", "B", "B", "B", "Ni", "Ni", "Ni", "Ni", "F", "F", "F", "F", "F", "F", "F", "F", "F", "F", "F", "F", "C", "C", "C", "C", "C", "C", "C", "C", "C", "C", "C", "C", "C", "C", "C", "C", "C", "C", "C", "C", "C", "C", "C", "C", "C", "C", "C", "C", "C", "C", "C", "C", "C", "C", "C", "C", "C", "C", "C", "C", "C", "C", "C", "C", "C", "C", "C", "C", "C", "C", "C", "C", "C", "C", "C", "C", "C", "C", "C", "C", "C", "C", "C", "C", "C", "C", "C", "C", "C", "C", "C", "C", "C", "C", "C", "C", "C", "C", "C", "C", "C", "C", "C", "C", "C", "C", "C", "C", "C", "C", "C", "C", "C", "C", "C", "C", "C", "C", "C", "C", "C", "C", "C", "C", "C", "C", "C", "C", "C", "C", "C", "C", "C", "C", "C", "C", "C", "C", "C", "C", "C", "C", "C", "C", "C", "C", "C", "C", "C", "C", "C", "C", "C", "C", "C", "C", "C", "C", "C", "C", "C", "C", "C", "C", "C", "C", "C", "C", "C", "C", "C", "C", "C", "C", "C", "C", "F", "F", "F", "F", "F", "F", "F", "F", "F", "F", "F", "F", "Ni", "Ni", "Ni", "Ni", "B", "B", "B", "B", "B", "B", "Ni", "Ni", "Ni", "B", "Ni", "Ni", "B", "B", "B", "B", "Ni", "B", "Ni", "Ni", "Ni", "Ni", "B", "B", "B", "B", "B", "Ni", "Ni", "Ni", "Ni", "Ni", "B", "B", "B", "B", "B", "Ni", "Ni", "Ni", "Ni", "Ni", "B", "B", "B", "B", "B", "Ni", "Ni", "Ni", "Ni", "Ni"], "cartesian_positions_angstrom": [[-6.427, 0.4, -15.008], [-4.894, 3.966, -14.991], [-0.364, 0.422, -14.986], [-6.425, -1.605, -14.959], [-3.387, 0.427, -14.973], [-1.892, 3.978, -14.959], [-0.398, 5.47, -14.917], [-3.38, 5.496, -14.896], [-4.881, 1.917, -14.872], [-1.881, 1.92, -14.888], [-6.444, 2.396, -13.628], [-4.886, -1.079, -13.574], [-0.456, 2.522, -13.526], [-3.32, 2.497, -13.552], [-6.413, -2.71, -13.572], [-1.869, 5.956, -13.561], [-3.399, 4.549, -13.338], [-0.399, 4.56, -13.32], [-1.878, 0.957, -13.3], [-4.868, 1.2, -13.156], [-6.437, -1.596, -12.218], [-5.004, 3.973, -12.34], [-6.404, 0.335, -12.307], [-0.261, 0.424, -12.315], [-3.394, 0.315, -12.311], [-2.521, -0.452, -9.38], [-5.038, -0.468, -9.376], [-5.042, 3.108, -9.38], [-7.546, 3.107, -9.375], [-2.515, 3.107, -9.381], [-0.009, 3.101, -9.376], [-6.293, 1.384, -9.356], [-3.773, 4.951, -9.354], [-3.783, 1.39, -9.35], [-1.255, 4.947, -9.351], [-1.257, 1.388, -9.354], [-6.291, -2.163, -9.342], [-2.516, 0.031, -8.125], [-3.778, 4.428, -8.12], [-5.036, 0.025, -8.125], [-2.52, 3.589, -8.127], [-0.001, 3.588, -8.125], [-3.778, 0.864, -8.116], [-5.037, 3.593, -8.126], [-1.26, 4.426, -8.117], [-6.294, 0.863, -8.12], [-1.258, 0.867, -8.118], [-7.551, -3.529, -8.122], [-6.294, -2.692, -8.113], [-2.519, 2.658, -6.924], [-2.517, -0.903, -6.925], [-6.294, 1.792, -6.923], [-0.0, 6.219, -6.925], [-5.035, 2.659, -6.929], [-1.258, 5.352, -6.92], [-3.776, -1.769, -6.921], [-5.034, -0.904, -6.923], [-1.259, 1.792, -6.919], [-0.0, 2.657, -6.922], [-3.778, 1.791, -6.92], [-6.295, -1.769, -6.916], [-2.518, 0.0, -5.665], [-2.518, 3.561, -5.664], [-7.554, 3.56, -5.665], [-5.035, 0.0, -5.665], [-3.777, 4.452, -5.664], [-1.259, 0.89, -5.663], [-6.294, 0.892, -5.664], [-1.26, 4.452, -5.661], [-3.776, 0.891, -5.663], [-0.001, 3.562, -5.663], [-5.035, 3.561, -5.666], [-6.295, -2.671, -5.662], [-7.554, -0.891, -4.405], [-1.26, 5.341, -4.404], [-5.035, 2.672, -4.407], [-2.518, -0.889, -4.405], [-6.295, 1.781, -4.405], [-2.517, 2.67, -4.406], [-7.554, 2.672, -4.406], [-5.036, -0.89, -4.406], [-3.776, -1.781, -4.406], [-1.259, 1.778, -4.405], [-3.776, 1.78, -4.405], [-6.294, -1.782, -4.404], [0.0, 0.0, -3.147], [-1.259, 4.451, -3.147], [0.0, 3.561, -3.147], [-1.259, 0.89, -3.147], [-5.036, 3.561, -3.147], [-6.294, 0.89, -3.147], [-5.036, 0.0, -3.147], [-6.294, -2.67, -3.147], [-2.518, 3.561, -3.147], [-3.777, 0.89, -3.147], [-2.518, 0.0, -3.147], [-3.777, 4.451, -3.147], [-6.294, -1.78, -1.888], [0.0, 6.231, -1.888], [-6.294, 1.78, -1.888], [0.0, 2.67, -1.888], [-3.777, -1.78, -1.888], [-5.036, 2.67, -1.888], [-3.777, 1.78, -1.888], [-5.036, -0.89, -1.888], [-1.259, 5.341, -1.888], [-2.518, 2.67, -1.888], [-1.259, 1.78, -1.888], [-2.518, -0.89, -1.888], [-5.036, 0.0, -0.629], [-6.294, -2.67, -0.629], [-5.036, 3.561, -0.629], [-6.294, 0.89, -0.629], [-2.518, 0.0, -0.629], [-3.777, 4.451, -0.629], [-2.518, 3.561, -0.629], [-3.777, 0.89, -0.629], [0.0, 0.0, -0.629], [-1.259, 4.451, -0.629], [0.0, 3.561, -0.629], [-1.259, 0.89, -0.629], [-3.777, 1.78, 0.629], [-5.036, -0.89, 0.629], [-3.777, -1.78, 0.629], [-5.036, 2.67, 0.629], [-1.259, 1.78, 0.629], [-2.518, -0.89, 0.629], [-1.259, 5.341, 0.629], [-2.518, 2.67, 0.629], [-6.294, -1.78, 0.629], [-7.553, 2.67, 0.629], [-6.294, 1.78, 0.629], [-7.553, -0.89, 0.629], [-2.518, 3.561, 1.888], [-3.777, 0.89, 1.888], [-2.518, 0.0, 1.888], [-3.777, 4.451, 1.888], [0.0, 3.561, 1.888], [-1.259, 0.89, 1.888], [0.0, 0.0, 1.888], [-1.259, 4.451, 1.888], [-5.036, 0.0, 1.888], [-6.294, -2.67, 1.888], [-5.036, 3.561, 1.888], [-6.294, 0.89, 1.888], [-1.259, 5.341, 3.147], [-2.518, 2.67, 3.147], [-1.259, 1.78, 3.147], [-2.518, -0.89, 3.147], [-6.294, 1.78, 3.147], [-7.553, -0.89, 3.147], [-6.294, -1.78, 3.147], [-7.553, 2.67, 3.147], [-3.777, 1.78, 3.147], [-5.036, -0.89, 3.147], [-3.777, -1.78, 3.147], [-5.036, 2.67, 3.147], [-7.553, 0.001, 4.406], [-6.294, 0.89, 4.403], [-1.259, 0.893, 4.402], [-2.517, 0.001, 4.405], [-5.036, 0.0, 4.404], [-2.518, 3.561, 4.405], [-5.036, 3.561, 4.406], [-3.778, 0.888, 4.402], [-1.259, 4.451, 4.403], [-6.294, -2.669, 4.404], [-0.0, 0.002, 4.404], [-3.777, 4.45, 4.404], [0.001, 2.657, 5.665], [-5.036, 2.655, 5.664], [-7.553, 2.658, 5.664], [-2.518, 2.657, 5.664], [-1.258, 1.792, 5.656], [-3.776, 1.791, 5.658], [-2.517, -0.904, 5.665], [-6.296, 1.791, 5.658], [-1.258, 5.35, 5.661], [-3.778, -1.767, 5.658], [-5.037, -0.901, 5.664], [-6.294, -1.768, 5.659], [-7.551, 0.028, 6.866], [-1.259, 0.867, 6.848], [-6.294, 0.868, 6.855], [-2.516, 0.03, 6.864], [-0.0, 0.031, 6.86], [-5.036, 3.59, 6.864], [-1.258, 4.423, 6.857], [-5.036, 0.029, 6.866], [-3.776, 0.864, 6.855], [-2.518, 3.591, 6.862], [-3.778, 4.427, 6.852], [-6.294, -2.695, 6.855], [-7.546, -0.457, 8.119], [-2.513, -0.454, 8.122], [-5.037, -0.452, 8.119], [-6.285, 1.4, 8.084], [-5.037, 3.106, 8.121], [-1.254, 1.398, 8.076], [-0.007, 6.668, 8.116], [-2.527, 3.105, 8.115], [-3.77, 1.392, 8.087], [-1.261, 4.947, 8.092], [-3.773, 4.959, 8.084], [-6.289, -2.169, 8.088], [-2.401, 0.346, 10.953], [-1.117, 3.857, 10.932], [-4.058, 3.846, 10.961], [-7.224, -3.191, 10.99], [-1.036, 1.914, 10.873], [-5.568, 0.423, 11.554], [-7.107, 1.077, 11.852], [-4.022, 1.045, 11.852], [-2.619, 4.7, 11.872], [-5.591, -2.662, 11.955], [-6.922, -1.033, 12.066], [-4.22, -1.05, 12.139], [-5.58, 2.374, 12.208], [-1.061, 0.811, 12.242], [-2.559, 2.434, 12.206], [-1.046, 5.912, 12.276], [-2.621, 5.446, 13.533], [-7.107, 1.874, 13.569], [-5.597, -1.662, 13.568], [-4.059, 1.888, 13.551], [-4.107, 3.958, 13.569], [-1.043, 1.925, 13.612], [-7.087, -3.17, 13.61], [-2.57, 0.363, 13.641], [-1.07, 3.922, 13.664], [-5.594, 0.383, 13.689], [-2.593, 4.486, 15.04], [-1.062, 0.923, 15.082], [-5.588, -2.636, 15.056], [-4.08, 0.929, 15.055], [-7.125, 0.928, 15.068], [-2.584, 2.457, 15.046], [-1.07, 6.01, 15.055], [-5.599, 2.454, 15.054], [-4.082, -1.11, 15.05], [-7.101, -1.113, 15.055], [-2.584, 5.444, 16.533], [-1.071, 1.891, 16.545], [-5.597, -1.672, 16.533], [-4.088, 1.894, 16.521], [-7.12, 1.888, 16.534], [-2.578, 0.351, 16.539], [-1.08, 3.918, 16.546], [-5.609, 0.355, 16.536], [-4.094, 3.919, 16.522], [-7.118, -3.201, 16.53], [-2.57, 4.488, 18.026], [-1.062, 0.926, 18.014], [-5.604, -2.64, 18.0], [-4.089, 0.926, 17.978], [-7.119, 0.927, 18.018], [-2.572, 2.454, 18.011], [-1.063, 6.015, 18.024], [-5.614, 2.452, 18.004], [-4.082, -1.112, 18.012], [-7.111, -1.11, 18.023]]}}, {"contact_face": "(010)", "contact_strains_percent": [4.0, -0.4], "area_angstrom2": 53.8, "formula": "C168B48F24Ni48", "electron_barrier_eV": 1.5, "hole_barrier_eV": 3.8, "interface_energy_J_per_m2": -2.77, "k_mesh": [4, 4, 1], "largest_force_eV_per_angstrom": 0.183, "relaxation_settled": true, "thickest_mixed_layer_angstrom": 0.0, "contact_atoms": 96, "contact_atoms_over_3.6_angstrom_from_the_semiconductors": 96, "structure_from_the_learned_potential": {"lattice_angstrom": [[5.035, 3.561, 0.0], [-5.035, 7.121, 0.0], [3.322, -1.184, 36.764]], "species": ["Ni", "Ni", "Ni", "Ni", "Ni", "Ni", "B", "B", "B", "B", "B", "B", "B", "B", "B", "B", "B", "B", "Ni", "Ni", "Ni", "Ni", "Ni", "Ni", "F", "F", "F", "F", "F", "F", "F", "F", "F", "F", "F", "F", "C", "C", "C", "C", "C", "C", "C", "C", "C", "C", "C", "C", "C", "C", "C", "C", "C", "C", "C", "C", "C", "C", "C", "C", "C", "C", "C", "C", "C", "C", "C", "C", "C", "C", "C", "C", "C", "C", "C", "C", "C", "C", "C", "C", "C", "C", "C", "C", "C", "C", "C", "C", "C", "C", "C", "C", "C", "C", "C", "C", "C", "C", "C", "C", "C", "C", "C", "C", "C", "C", "C", "C", "C", "C", "C", "C", "C", "C", "C", "C", "C", "C", "C", "C", "C", "C", "C", "C", "C", "C", "C", "C", "C", "C", "C", "C", "C", "C", "C", "C", "C", "C", "C", "C", "C", "C", "C", "C", "C", "C", "C", "C", "C", "C", "C", "C", "C", "C", "C", "C", "C", "C", "C", "C", "C", "C", "C", "C", "C", "C", "C", "C", "C", "C", "C", "C", "C", "C", "C", "C", "C", "C", "C", "C", "C", "C", "C", "C", "C", "C", "C", "C", "C", "C", "C", "C", "C", "C", "C", "C", "C", "C", "C", "C", "C", "C", "C", "C", "F", "F", "F", "F", "F", "F", "F", "F", "F", "F", "F", "F", "Ni", "Ni", "Ni", "Ni", "Ni", "Ni", "B", "B", "B", "B", "B", "B", "B", "B", "B", "B", "B", "B", "Ni", "Ni", "Ni", "Ni", "Ni", "Ni", "Ni", "Ni", "Ni", "Ni", "Ni", "Ni", "B", "B", "B", "B", "B", "B", "B", "B", "B", "B", "B", "B", "Ni", "Ni", "Ni", "Ni", "Ni", "Ni", "Ni", "Ni", "Ni", "Ni", "Ni", "Ni", "B", "B", "B", "B", "B", "B", "B", "B", "B", "B", "B", "B", "Ni", "Ni", "Ni", "Ni", "Ni", "Ni"], "cartesian_positions_angstrom": [[-0.596, 1.972, -12.818], [-3.955, 6.717, -12.817], [0.24, 6.123, -12.814], [-1.434, 8.5, -12.814], [-2.274, 4.345, -12.814], [1.92, 3.751, -12.811], [1.503, 1.676, -12.198], [2.341, 5.827, -12.198], [-1.854, 6.421, -12.195], [4.019, 3.454, -12.191], [0.664, 8.201, -12.192], [-0.176, 4.048, -12.186], [-3.111, 5.531, -11.249], [0.246, 0.782, -11.252], [-1.434, 3.159, -11.248], [-0.594, 7.313, -11.248], [1.086, 4.936, -11.246], [2.764, 2.564, -11.248], [-2.695, 7.609, -10.801], [1.503, 7.007, -10.798], [3.191, 4.653, -10.794], [-0.169, 9.39, -10.79], [0.66, 2.848, -10.79], [-1.017, 5.24, -10.786], [0.004, 10.274, -8.114], [-1.255, 4.856, -8.115], [3.795, 4.862, -8.115], [-0.0, 3.164, -8.111], [2.516, 3.147, -8.115], [2.521, 6.715, -8.108], [-2.518, 6.709, -8.112], [1.268, 4.852, -8.109], [0.001, 6.716, -8.113], [1.26, 1.3, -8.106], [-1.256, 8.42, -8.114], [1.267, 8.409, -8.107], [0.006, 9.76, -6.856], [-1.254, 5.371, -6.855], [0.001, 2.646, -6.855], [-1.257, 1.81, -6.855], [2.52, 6.204, -6.853], [2.519, 2.647, -6.854], [-3.772, 5.363, -6.853], [0.003, 6.204, -6.858], [-1.259, 8.929, -6.854], [-2.516, 6.2, -6.855], [1.264, 5.371, -6.854], [1.261, 1.814, -6.851], [-0.001, 0.013, -5.66], [3.777, 4.437, -5.663], [1.262, 7.995, -5.657], [2.518, 3.579, -5.659], [-1.256, 7.996, -5.658], [-2.516, 3.575, -5.659], [0.0, 7.134, -5.663], [1.259, 4.439, -5.658], [-2.517, 7.139, -5.661], [-1.26, 4.435, -5.661], [-3.779, 7.998, -5.659], [-0.0, 3.579, -5.66], [2.519, 2.67, -4.406], [-3.778, 5.342, -4.403], [-0.0, 9.792, -4.404], [-0.001, 6.232, -4.407], [-1.262, 1.778, -4.406], [-1.26, 5.341, -4.406], [1.258, 1.781, -4.402], [-1.26, 8.903, -4.402], [2.518, 6.231, -4.402], [1.259, 5.344, -4.403], [-2.52, 6.232, -4.405], [-0.004, 2.667, -4.405], [-2.518, 7.121, -3.147], [1.259, 8.011, -3.147], [2.518, 3.561, -3.147], [-3.777, 8.011, -3.147], [0.0, 3.561, -3.147], [3.777, 4.451, -3.147], [0.0, 7.121, -3.147], [-1.259, 4.451, -3.147], [0.0, 0.0, -3.147], [-1.259, 8.011, -3.147], [-2.518, 3.561, -3.147], [1.259, 4.451, -3.147], [-1.259, 8.902, -1.888], [-2.518, 6.231, -1.888], [3.777, 5.341, -1.888], [2.518, 2.67, -1.888], [1.259, 5.341, -1.888], [0.0, 2.67, -1.888], [-3.777, 5.341, -1.888], [0.0, 6.231, -1.888], [1.259, 1.78, -1.888], [0.0, 9.792, -1.888], [-1.259, 5.341, -1.888], [2.518, 6.231, -1.888], [0.0, 0.0, -0.629], [-1.259, 8.011, -0.629], [0.0, 3.561, -0.629], [3.777, 4.451, -0.629], [-2.518, 3.561, -0.629], [1.259, 4.451, -0.629], [-2.518, 7.121, -0.629], [1.259, 8.011, -0.629], [2.518, 3.561, -0.629], [1.259, 0.89, -0.629], [0.0, 7.121, -0.629], [-1.259, 4.451, -0.629], [1.259, 1.78, 0.629], [0.0, 9.792, 0.629], [1.259, 5.341, 0.629], [0.0, 2.67, 0.629], [-1.259, 5.341, 0.629], [2.518, 6.231, 0.629], [-1.259, 8.902, 0.629], [-2.518, 6.231, 0.629], [-1.259, 1.78, 0.629], [2.518, 2.67, 0.629], [-3.777, 5.341, 0.629], [0.0, 6.231, 0.629], [2.518, 3.561, 1.888], [1.259, 0.89, 1.888], [-2.518, 3.561, 1.888], [1.259, 4.451, 1.888], [0.0, 7.121, 1.888], [-1.259, 4.451, 1.888], [0.0, 0.0, 1.888], [-1.259, 8.011, 1.888], [0.0, 3.561, 1.888], [3.777, 4.451, 1.888], [-2.518, 7.121, 1.888], [1.259, 8.011, 1.888], [-1.259, 1.78, 3.147], [2.518, 2.67, 3.147], [-1.259, 5.341, 3.147], [2.518, 6.231, 3.147], [-3.777, 5.341, 3.147], [0.0, 6.231, 3.147], [1.259, 1.78, 3.147], [0.0, 9.792, 3.147], [1.259, 5.341, 3.147], [0.0, 2.67, 3.147], [-1.259, 8.902, 3.147], [-2.518, 6.231, 3.147], [2.519, 7.12, 4.4], [3.776, 4.449, 4.402], [0.002, 7.117, 4.405], [0.0, 0.001, 4.4], [-1.256, 4.448, 4.404], [1.261, 4.448, 4.404], [1.259, 8.008, 4.405], [2.52, 3.556, 4.405], [0.002, 3.558, 4.405], [-2.524, 7.123, 4.403], [-3.778, 8.014, 4.407], [-1.259, 8.005, 4.402], [0.005, 6.226, 5.657], [-1.258, 1.778, 5.66], [2.523, 6.233, 5.656], [1.257, 8.902, 5.662], [-0.002, 9.792, 5.653], [-0.001, 2.67, 5.66], [2.517, 2.668, 5.66], [1.257, 1.782, 5.666], [-2.518, 6.228, 5.654], [-1.258, 5.342, 5.661], [1.266, 5.341, 5.662], [-1.259, 8.9, 5.656], [3.776, 4.447, 6.915], [0.004, 7.118, 6.911], [2.522, 7.122, 6.911], [5.035, 3.56, 6.909], [-2.519, 7.125, 6.902], [1.261, 8.008, 6.913], [-1.255, 8.005, 6.908], [2.521, 3.555, 6.914], [-0.002, 3.565, 6.91], [-3.779, 8.007, 6.916], [1.265, 4.444, 6.912], [-1.26, 4.452, 6.913], [-0.004, 9.774, 8.168], [0.007, 6.209, 8.168], [-2.517, 6.218, 8.165], [2.515, 2.649, 8.17], [2.52, 6.213, 8.167], [-0.004, 2.66, 8.171], [-1.259, 5.355, 8.173], [-1.261, 8.908, 8.167], [1.263, 5.348, 8.174], [-3.779, 5.354, 8.178], [-1.258, 1.79, 8.178], [1.251, 1.796, 8.172], [0.002, 0.023, 9.368], [-2.516, 3.585, 9.367], [-1.259, 4.428, 9.375], [-2.522, 7.147, 9.366], [-1.258, 7.977, 9.368], [0.003, 7.139, 9.368], [-0.003, 3.586, 9.37], [2.521, 3.573, 9.372], [3.777, 4.416, 9.376], [1.262, 4.416, 9.374], [-3.777, 7.987, 9.374], [1.26, 7.982, 9.379], [0.004, 10.191, 10.622], [-0.011, 3.071, 10.62], [2.516, 6.633, 10.622], [2.522, 3.063, 10.628], [0.004, 6.631, 10.626], [-2.526, 6.631, 10.617], [-1.261, 4.931, 10.633], [3.783, 4.921, 10.629], [1.26, 8.486, 10.642], [-1.253, 8.476, 10.628], [1.26, 1.359, 10.634], [1.278, 4.916, 10.636], [4.406, 3.76, 13.252], [1.044, 8.495, 13.256], [0.208, 4.342, 13.258], [-1.472, 6.728, 13.26], [2.73, 6.136, 13.262], [1.883, 1.968, 13.265], [2.306, 4.051, 13.711], [-3.567, 7.017, 13.713], [0.63, 6.422, 13.713], [-1.052, 8.801, 13.714], [-0.21, 2.27, 13.714], [-1.892, 4.647, 13.715], [0.208, 9.689, 14.655], [-0.631, 5.535, 14.655], [1.05, 3.161, 14.661], [3.564, 4.94, 14.659], [1.886, 7.316, 14.664], [-2.31, 7.908, 14.664], [1.466, 5.236, 15.279], [3.146, 2.865, 15.279], [-2.732, 5.83, 15.279], [-0.212, 7.611, 15.28], [0.624, 1.081, 15.281], [-1.051, 3.457, 15.281], [1.885, 7.315, 16.763], [-0.633, 5.535, 16.762], [0.206, 9.688, 16.762], [-2.311, 7.908, 16.763], [3.563, 4.941, 16.763], [1.046, 3.161, 16.763], [-2.731, 5.83, 17.328], [-0.214, 7.611, 17.328], [0.626, 1.083, 17.329], [3.143, 2.863, 17.328], [-1.052, 3.457, 17.328], [1.465, 5.237, 17.328], [1.046, 8.501, 18.299], [-1.471, 6.72, 18.299], [4.403, 3.753, 18.299], [1.886, 1.973, 18.299], [2.725, 6.127, 18.299], [0.207, 4.347, 18.299], [-3.569, 7.018, 18.86], [-1.051, 8.798, 18.86], [-0.212, 2.271, 18.86], [2.306, 4.051, 18.86], [-1.89, 4.644, 18.86], [0.628, 6.425, 18.86], [1.047, 8.502, 20.37], [-1.471, 6.721, 20.37], [4.404, 3.754, 20.371], [1.886, 1.974, 20.37], [2.725, 6.128, 20.37], [0.208, 4.347, 20.37], [-3.57, 7.017, 20.932], [-1.052, 8.798, 20.932], [-0.213, 2.27, 20.932], [2.305, 4.049, 20.932], [-1.891, 4.643, 20.932], [0.627, 6.424, 20.931], [0.207, 9.688, 21.903], [-2.31, 7.907, 21.901], [3.564, 4.94, 21.902], [1.047, 3.16, 21.902], [1.886, 7.314, 21.902], [-0.632, 5.533, 21.901], [0.627, 1.083, 22.468], [3.145, 2.864, 22.469], [-1.051, 3.456, 22.468], [1.467, 5.237, 22.467], [-2.73, 5.831, 22.468], [-0.211, 7.611, 22.467]]}, "structure_relaxed_in_r2scan": {"lattice_angstrom": [[5.035, 3.561, 0.0], [-5.035, 7.121, 0.0], [3.32, -1.188, 37.738]], "species": ["Ni", "Ni", "Ni", "Ni", "Ni", "Ni", "B", "B", "B", "B", "B", "B", "B", "B", "B", "B", "B", "B", "Ni", "Ni", "Ni", "Ni", "Ni", "Ni", "F", "F", "F", "F", "F", "F", "F", "F", "F", "F", "F", "F", "C", "C", "C", "C", "C", "C", "C", "C", "C", "C", "C", "C", "C", "C", "C", "C", "C", "C", "C", "C", "C", "C", "C", "C", "C", "C", "C", "C", "C", "C", "C", "C", "C", "C", "C", "C", "C", "C", "C", "C", "C", "C", "C", "C", "C", "C", "C", "C", "C", "C", "C", "C", "C", "C", "C", "C", "C", "C", "C", "C", "C", "C", "C", "C", "C", "C", "C", "C", "C", "C", "C", "C", "C", "C", "C", "C", "C", "C", "C", "C", "C", "C", "C", "C", "C", "C", "C", "C", "C", "C", "C", "C", "C", "C", "C", "C", "C", "C", "C", "C", "C", "C", "C", "C", "C", "C", "C", "C", "C", "C", "C", "C", "C", "C", "C", "C", "C", "C", "C", "C", "C", "C", "C", "C", "C", "C", "C", "C", "C", "C", "C", "C", "C", "C", "C", "C", "C", "C", "C", "C", "C", "C", "C", "C", "C", "C", "C", "C", "C", "C", "C", "C", "C", "C", "C", "C", "C", "C", "C", "C", "C", "C", "C", "C", "C", "C", "C", "C", "F", "F", "F", "F", "F", "F", "F", "F", "F", "F", "F", "F", "Ni", "Ni", "Ni", "Ni", "Ni", "Ni", "B", "B", "B", "B", "B", "B", "B", "B", "B", "B", "B", "B", "Ni", "Ni", "Ni", "Ni", "Ni", "Ni", "Ni", "Ni", "Ni", "Ni", "Ni", "Ni", "B", "B", "B", "B", "B", "B", "B", "B", "B", "B", "B", "B", "Ni", "Ni", "Ni", "Ni", "Ni", "Ni", "Ni", "Ni", "Ni", "Ni", "Ni", "Ni", "B", "B", "B", "B", "B", "B", "B", "B", "B", "B", "B", "B", "Ni", "Ni", "Ni", "Ni", "Ni", "Ni"], "cartesian_positions_angstrom": [[-0.593, 1.973, -13.326], [-3.951, 6.721, -13.326], [0.245, 6.126, -13.327], [-1.432, 8.501, -13.326], [-2.272, 4.347, -13.326], [1.925, 3.754, -13.326], [1.504, 1.677, -12.716], [2.344, 5.83, -12.716], [-1.852, 6.424, -12.716], [4.022, 3.457, -12.717], [0.665, 8.205, -12.716], [-0.175, 4.051, -12.717], [-3.111, 5.534, -11.722], [0.246, 0.786, -11.721], [-1.433, 3.161, -11.721], [-0.594, 7.314, -11.721], [1.085, 4.94, -11.721], [2.763, 2.567, -11.721], [-2.691, 7.611, -11.348], [1.503, 7.016, -11.348], [3.184, 4.645, -11.346], [-0.174, 9.393, -11.346], [0.664, 2.866, -11.346], [-1.013, 5.238, -11.345], [0.001, 10.265, -8.104], [-1.258, 4.86, -8.104], [3.774, 4.866, -8.103], [0.001, 3.15, -8.104], [2.513, 3.146, -8.102], [2.516, 6.71, -8.103], [-2.524, 6.713, -8.101], [1.253, 4.863, -8.102], [0.002, 6.712, -8.103], [1.26, 1.3, -8.104], [-1.26, 8.423, -8.105], [1.251, 8.422, -8.102], [-0.002, 9.763, -6.859], [-1.261, 5.37, -6.861], [-0.001, 2.644, -6.86], [-1.261, 1.809, -6.859], [2.514, 6.204, -6.86], [2.514, 2.642, -6.859], [-3.779, 5.366, -6.859], [-0.001, 6.205, -6.86], [-1.262, 8.929, -6.861], [-2.522, 6.204, -6.859], [1.256, 5.366, -6.859], [1.256, 1.805, -6.86], [-0.003, 0.013, -5.661], [3.774, 4.438, -5.662], [1.258, 7.996, -5.662], [2.517, 3.573, -5.661], [-1.261, 8.0, -5.662], [-2.52, 3.572, -5.661], [-0.002, 7.134, -5.661], [1.259, 4.436, -5.661], [-2.518, 7.134, -5.661], [-1.262, 4.438, -5.662], [-3.778, 7.996, -5.662], [-0.002, 3.575, -5.662], [2.518, 2.67, -4.405], [-3.777, 5.34, -4.406], [0.001, 9.791, -4.404], [0.003, 6.23, -4.404], [-1.256, 1.782, -4.404], [-1.258, 5.343, -4.404], [1.261, 1.779, -4.406], [-1.258, 8.903, -4.404], [2.52, 6.229, -4.404], [1.261, 5.341, -4.405], [-2.519, 6.229, -4.405], [0.004, 2.67, -4.405], [-2.518, 7.121, -3.147], [1.259, 8.011, -3.147], [2.518, 3.561, -3.147], [-3.777, 8.011, -3.147], [0.0, 3.561, -3.147], [3.777, 4.451, -3.147], [0.0, 7.121, -3.147], [-1.259, 4.451, -3.147], [0.0, 0.0, -3.147], [-1.259, 8.011, -3.147], [-2.518, 3.561, -3.147], [1.259, 4.451, -3.147], [-1.259, 8.902, -1.888], [-2.518, 6.231, -1.888], [3.777, 5.341, -1.888], [2.518, 2.67, -1.888], [1.259, 5.341, -1.888], [0.0, 2.67, -1.888], [-3.777, 5.341, -1.888], [0.0, 6.231, -1.888], [1.259, 1.78, -1.888], [0.0, 9.792, -1.888], [-1.259, 5.341, -1.888], [2.518, 6.231, -1.888], [0.0, 0.0, -0.629], [-1.259, 8.011, -0.629], [0.0, 3.561, -0.629], [3.777, 4.451, -0.629], [-2.518, 3.561, -0.629], [1.259, 4.451, -0.629], [-2.518, 7.121, -0.629], [1.259, 8.011, -0.629], [2.518, 3.561, -0.629], [1.259, 0.89, -0.629], [0.0, 7.121, -0.629], [-1.259, 4.451, -0.629], [1.259, 1.78, 0.629], [0.0, 9.792, 0.629], [1.259, 5.341, 0.629], [0.0, 2.67, 0.629], [-1.259, 5.341, 0.629], [2.518, 6.231, 0.629], [-1.259, 8.902, 0.629], [-2.518, 6.231, 0.629], [-1.259, 1.78, 0.629], [2.518, 2.67, 0.629], [-3.777, 5.341, 0.629], [0.0, 6.231, 0.629], [2.518, 3.561, 1.888], [1.259, 0.89, 1.888], [-2.518, 3.561, 1.888], [1.259, 4.451, 1.888], [0.0, 7.121, 1.888], [-1.259, 4.451, 1.888], [0.0, 0.0, 1.888], [-1.259, 8.011, 1.888], [0.0, 3.561, 1.888], [3.777, 4.451, 1.888], [-2.518, 7.121, 1.888], [1.259, 8.011, 1.888], [-1.259, 1.78, 3.147], [2.518, 2.67, 3.147], [-1.259, 5.341, 3.147], [2.518, 6.231, 3.147], [-3.777, 5.341, 3.147], [0.0, 6.231, 3.147], [1.259, 1.78, 3.147], [0.0, 9.792, 3.147], [1.259, 5.341, 3.147], [0.0, 2.67, 3.147], [-1.259, 8.902, 3.147], [-2.518, 6.231, 3.147], [2.516, 7.124, 4.404], [3.778, 4.45, 4.404], [0.001, 7.121, 4.405], [0.001, -0.0, 4.405], [-1.258, 4.45, 4.405], [1.261, 4.45, 4.405], [1.258, 8.014, 4.407], [2.519, 3.56, 4.406], [0.001, 3.562, 4.404], [-2.517, 7.121, 4.405], [-3.776, 8.011, 4.405], [-1.258, 8.011, 4.405], [0.004, 6.228, 5.661], [-1.259, 1.78, 5.662], [2.52, 6.233, 5.661], [1.26, 8.903, 5.666], [0.001, 9.793, 5.664], [-0.0, 2.672, 5.662], [2.518, 2.671, 5.666], [1.258, 1.781, 5.663], [-2.516, 6.232, 5.664], [-1.258, 5.341, 5.662], [1.263, 5.338, 5.664], [-1.258, 8.902, 5.662], [3.778, 4.452, 6.92], [0.001, 7.12, 6.918], [2.521, 7.124, 6.918], [5.035, 3.562, 6.921], [-2.517, 7.124, 6.921], [1.26, 8.009, 6.92], [-1.256, 8.012, 6.92], [2.522, 3.561, 6.924], [0.0, 3.562, 6.92], [-3.777, 8.011, 6.92], [1.262, 4.447, 6.922], [-1.256, 4.453, 6.922], [0.0, 9.779, 8.178], [-0.001, 6.219, 8.176], [-2.518, 6.219, 8.178], [2.52, 2.655, 8.179], [2.518, 6.22, 8.175], [-0.001, 2.658, 8.178], [-1.259, 5.356, 8.178], [-1.257, 8.914, 8.177], [1.258, 5.356, 8.176], [-3.776, 5.354, 8.176], [-1.259, 1.794, 8.177], [1.259, 1.795, 8.176], [-0.001, 0.028, 9.377], [-2.518, 3.588, 9.376], [-1.259, 4.424, 9.374], [-2.518, 7.15, 9.375], [-1.259, 7.985, 9.374], [-0.0, 7.151, 9.373], [-0.0, 3.589, 9.375], [2.516, 3.589, 9.375], [3.775, 4.425, 9.375], [1.258, 4.425, 9.373], [-3.777, 7.986, 9.373], [1.259, 7.985, 9.374], [-0.002, 10.206, 10.622], [0.0, 3.091, 10.621], [2.522, 6.647, 10.623], [2.514, 3.086, 10.62], [0.004, 6.652, 10.618], [-2.518, 6.649, 10.62], [-1.265, 4.934, 10.615], [3.774, 4.932, 10.618], [1.258, 8.497, 10.617], [-1.258, 8.491, 10.616], [1.259, 1.373, 10.616], [1.259, 4.934, 10.614], [4.404, 3.752, 13.748], [1.047, 8.5, 13.748], [0.207, 4.346, 13.748], [-1.47, 6.718, 13.749], [2.727, 6.125, 13.75], [1.886, 1.972, 13.75], [2.306, 4.048, 14.124], [-3.568, 7.015, 14.124], [0.628, 6.422, 14.123], [-1.051, 8.796, 14.122], [-0.212, 2.268, 14.122], [-1.89, 4.642, 14.123], [0.208, 9.686, 15.117], [-0.631, 5.532, 15.118], [1.047, 3.159, 15.117], [3.566, 4.938, 15.118], [1.886, 7.312, 15.117], [-2.309, 7.906, 15.117], [1.467, 5.235, 15.728], [3.146, 2.862, 15.727], [-2.729, 5.828, 15.728], [-0.211, 7.609, 15.727], [0.628, 1.081, 15.727], [-1.05, 3.456, 15.728], [1.887, 7.312, 17.204], [-0.631, 5.532, 17.204], [0.208, 9.686, 17.204], [-2.309, 7.906, 17.204], [3.565, 4.939, 17.204], [1.048, 3.158, 17.204], [-2.729, 5.829, 17.779], [-0.211, 7.609, 17.779], [0.628, 1.081, 17.779], [3.146, 2.862, 17.779], [-1.05, 3.455, 17.779], [1.467, 5.235, 17.779], [1.048, 8.499, 18.743], [-1.47, 6.719, 18.743], [4.405, 3.752, 18.743], [1.887, 1.972, 18.743], [2.726, 6.126, 18.743], [0.208, 4.345, 18.743], [-3.568, 7.016, 19.322], [-1.05, 8.796, 19.322], [-0.211, 2.268, 19.322], [2.306, 4.048, 19.322], [-1.89, 4.642, 19.322], [0.628, 6.422, 19.322], [1.048, 8.499, 20.814], [-1.47, 6.719, 20.814], [4.404, 3.752, 20.814], [1.887, 1.972, 20.814], [2.726, 6.126, 20.814], [0.208, 4.345, 20.814], [-3.568, 7.016, 21.393], [-1.05, 8.796, 21.393], [-0.211, 2.268, 21.394], [2.306, 4.049, 21.393], [-1.89, 4.642, 21.393], [0.628, 6.422, 21.394], [0.208, 9.686, 22.358], [-2.309, 7.906, 22.358], [3.565, 4.939, 22.358], [1.047, 3.158, 22.358], [1.887, 7.313, 22.358], [-0.631, 5.532, 22.358], [0.628, 1.081, 22.932], [3.146, 2.862, 22.932], [-1.05, 3.455, 22.932], [1.467, 5.236, 22.932], [-2.729, 5.829, 22.932], [-0.211, 7.609, 22.932]]}}], "notes_on_the_results": {"notes": ["the relaxation of cell 2 stopped before it had settled, so those values aren't a fully relaxed interface's", "the search could add or remove atoms at the chemical potentials given, as if from a reservoir, and the interface energy includes what that gained; had the two crystals been their only source, with pure elements left over, the same cells would give −2.53 J/m², or less if those elements reacted in turn"]}, "run_times": ["structure search with the learned potential PET-MAD, 5 runs (182 to 300 atoms): 1,627 to 2,895 s each on 16 vCPUs (AMD EPYC).", "r²SCAN relaxation in our DFT code, 3 runs (182 to 288 atoms): 711 to 942 s each on 16 vCPUs (AMD EPYC, Intel Xeon).", "r²SCAN single point in our DFT code, 3 runs (182 to 288 atoms): 884 to 1,270 s each on 16 vCPUs (AMD EPYC, Intel Xeon)."]}